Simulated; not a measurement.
{"formula": "Sc6Ag5Zn", "space_group": "Cmmm", "property": "orbital make-up of the electronic states", "method": {"name": "r²SCAN, with Löwdin's projections of the states", "program": "our DFT code", "known_error": "In our tests on 61 crystals, our DFT code and VASP agreed within 0.05 eV on a centre and 1 point on a share nine times in ten, but another choice of orbitals often changes a share by 10 to 60% of itself, and typically moves a centre by 0.1 eV, or by 0.3 for an early metal's d and 0.7 for a metal's p."}, "notes": ["Our DFT code projects the states on free atoms' orbitals, made orthogonal by Löwdin's method, and our own script averages over energy, so counts and shares are approximate.", "A shell's centre is the mean energy of the middle 80% of its filled states, over all its element's atoms, and its marks are the means around their 10% and 90% points. Its count includes its share of the bonds, so a formally empty shell has one too.", "In our tests against measurement (in arXiv:1505.05245 and arXiv:2007.11150), r²SCAN put the d states of Zn and Cd 1.6 to 3.2 eV too high.", "Energies are from the Fermi level, and states are counted down to −12 eV, or −17 for Sc 3d and Zn 3d. A shell may have gaps between its marks, so its centre is a mean and needn't be a level. Weight in a distant band can pull a mark far out, and the centre too.", "Densities of states are of both spins, and are converged to about 5%, except beside narrow peaks and in dips. Those at the Fermi level are averaged over about 0.1 eV, so beside a steep edge they take in its tail.", "The rest of the states lies in shells that aren't named, such as most elements' outer s, or in no orbital, as between the atoms. Most metals' empty p shells aren't projected on, so their neighbours' counts and shares take in part of that weight.", "The d shell of Sc is wide enough to take in part of the neighbours' states, so its weight in the filled states and at the Fermi level can be too high."], "structure": {"cell": {"a": 4.807, "b": 14.421, "c": 6.82}, "sites": [["Sc", "4k", 0, 0, 0.253], ["Sc", "8n", 0, 0.3346, 0.2519], ["Ag", "2b", 0.5, 0, 0], ["Ag", "4i", 0, 0.1681, 0], ["Ag", "4j", 0, 0.1648, 0.5], ["Zn", "2c", 0.5, 0, 0.5]], "relaxed_in": "r²SCAN", "starting_structure": "a guess, made by putting other elements into another crystal's structure, and relaxing or resizing it with learned potentials"}, "values": {"filled_shells": {"Sc 3d": {"electrons_per_atom": 1.9, "centre_eV": -1.73, "lower_mark_eV": -5.3, "upper_mark_eV": -0.2}, "Ag 4d": {"electrons_per_atom": 9.7, "centre_eV": -5.38, "lower_mark_eV": -5.8, "upper_mark_eV": -4.7}, "Zn 3d": {"electrons_per_atom": 9.9, "centre_eV": -7.2, "lower_mark_eV": -7.2, "upper_mark_eV": -7.2}}, "states_at_the_fermi_level_per_eV_per_atom": 0.67, "mean_states_per_eV_per_atom_in_ranges_from_the_fermi_level": {"−1.5 to 0 eV": 0.61, "−0.3 to 0 eV": 0.66, "0 to 0.3 eV": 0.77, "0 to 1.5 eV": 1.11}, "shares_at_the_fermi_level_percent": {"Sc 3d": 67, "Ag 4d": 4, "the rest": 28}, "states_at_the_fermi_level_per_eV_per_atom_of_its_element": {"Sc 3d": 0.9, "Ag 4d": 0.063, "Zn 3d": 0.013}}, "ground_state": {"method": "r²SCAN", "program": "our DFT code", "energy_above_hull_meV_per_atom": 2, "magnetic_order": "none"}, "notes_on_the_results": {"notes": ["Within 1.5 eV of the Fermi level the density of states, per eV and atom and averaged over about 0.1 eV, is highest (1.99) at +0.50 eV. It stays above half of that from +0.28 to +0.68 eV. Within 1.5 eV of the Fermi level it is lowest (0.22) at +0.80 eV."]}, "run_times": {"this_property": ["Our DFT code, r²SCAN single point with density of states (12 atoms, 320 k-points, 2,250-point k-mesh for the density of states): 54 s on 16 vCPUs (AMD EPYC)."]}}